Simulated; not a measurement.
{"film": "amorphous Ga–Zn oxide (Ga:Zn = 5:1)", "defect": "one added H", "method": "Plane-wave PAW DFT in VASP 6.6.1, with the potentials In_d, Ga_d_GW, Zn, O and H, at 450 eV, in a periodic amorphous cell of about 72 metal atoms, made self-consistent at the one k-point (¼, ¼, ¼). Each run begins with a rough one in PBEsol, which in a charged cell gives a BRMIX warning, as it starts from neutral atoms. Every run is a single point at a structure that r²SCAN relaxed in our DFT code, in a cell that a learned potential had quenched. A defect's structure is a minimum from a search about one site. It needn't be the lowest there, nor its charge the stable one. The cell has one defect for about 100 O, and a uniform background cancels any charge. Its O are matched to the perfect film's by the least movement, which also names any vacant site, and a distance from the defect is from the nearest of that site and its H. r²SCAN and LAK are meta-GGAs, and HSE06 is a screened hybrid. A shift is a core electron's binding energy, as XPS sees it, less its element's mean in the perfect cell. An initial-state shift has no hole, and is that of the depth of r²SCAN's 1s level, for the metals too. A shift with the hole comes from the cost in total energy of taking an electron from one atom's O 1s, In 3d, Ga 2p or Zn 2p shell and out of the cell, while the valence electrons relax, without spin, and the atoms and the other core electrons are held. That cost less the 1s level's depth is set against its mean over eight O, or two atoms of that metal, drawn at random from the perfect cell, and the difference is added to the initial-state shift. A defect's cell is aligned with the perfect one on the levels of the half of the atoms that lie furthest from the defect. The atoms described are any hydroxyl's O, the nearest metal to any H on metal and, where electrons are trapped, the nearby metal or pair of metals whose spheres gain most s electrons in r²SCAN. Beside an H, those must also match the metals that hold the electrons in our DFT code. If that leaves no O or no metal, the most changed one is added, which is that within 4 Å whose 1s level the defect moves most, up or down. In, Ga and Zn count as bonded to O within 2.65, 2.35 and 2.5 Å, and to H within 2.45, 2.2 and 2.25, and H to O within 1.3.", "film's_making": "The film is modelled by 8 cubic, periodic and stoichiometric cells of 174 atoms, with no surface and no hydrogen of their own. A learned potential cooled each from a melt, at 10 K/ps from 1,900 to 700 K, at no pressure. r²SCAN relaxed the cells to zero pressure, though a cube keeps a shear stress of about 1 GPa, and aged them: it put a vacancy (neutral, and +2) or a proton at each O, or a hydride beside each metal atom, relaxed, undid that and relaxed again, and kept any form that was over 0.04 eV lower with no O–O or metal–metal bond. A wider search can still find lower ones. A sputtered or ALD film isn't made so, and its structure may differ.", "known_errors": "An initial-state shift can have the wrong sign beside a defect: in our first 450 or so defects, r²SCAN's hole added 0.4 to 1.0 eV at a hydroxyl, and took 0.3 to 1.0 eV from a metal with trapped electrons, 0.2 ± 0.1 from a hydride's metal and 0.1 ± 0.2 from an O beside a vacancy. Beside a charged defect that was alone, with no free carriers, the shifts would be roughly 0.2 eV higher for each positive charge and lower for each negative one, which can be 100% of them, and that isn't added. The few drawn atoms leave the zero of the shifts with a hole unsure by about 0.04 eV, or 8% of a shift of 0.5 eV. In five defects' cells, a cutoff of 600 eV or four k-points moved r²SCAN's shifts by at most 0.01 eV, or 2% of their mean size. Between gases, such shifts were within about 5% of those of PySCF with all electrons, though each metal had only two or three gases. No larger cell was tried, and no second code has repeated a film.", "lab_check": "Against hydroxyls' measured O 1s shifts in eight crystalline hydroxides and oxyhydroxides, r²SCAN's were 14% (0.16 eV) off on average, mostly too small, which passes our bar of 25%. LAK's and HSE06's were 12% off. In amorphous InGaZnO₄, ZnGa₂O₄ and ZnAl₂O₄, seven separations of O 1s from a metal's line, less the same in that metal's own oxide, were 92% (0.23 eV) off in r²SCAN, which misses that bar, though the sources themselves scatter by 0.1 to 0.3 eV. The shifts of metal–metal bonds in GaSe and InSe had the right sign and were 33% too small, but are too few for a test. No shift at a vacancy or a hydride was checked.", "series": "XPS shifts: added H atoms in amorphous Ga–Zn oxide (Ga:Zn = 5:1)", "cell": {"name": "cell 6, site 141", "atoms_with_no_defect": "Ga60 Zn12 O102", "side_Å": 12.78, "film's_density_g/cm³": 5.2}, "charge": "−1", "hydrogen_is": "H on metal", "atoms_within_4_Å_of_the_defect_or_described_below,_by_their_numbers_in_this_cell,_xyz_in_Å": "H 174: 0.00 0.00 0.00; Zn 61: 0.53 1.36 0.71; Ga 27: 0.73 -1.47 -0.63; O 159: -1.18 -1.69 -0.90; O 166: 2.08 -1.11 0.77; O 77: -1.03 0.50 -2.42; Ga 52: 1.00 -0.94 2.32; O 150: -0.83 2.60 0.16; O 96: 1.69 -0.71 -2.06; O 92: 2.19 1.66 -0.30; O 94: 0.78 0.87 2.54; O 119: -0.55 -1.89 2.00; Ga 33: -1.98 -1.87 0.76; Ga 48: -1.54 1.96 -1.38; Ga 51: 2.28 1.05 -2.01; Ga 56: -2.37 -0.88 -2.35; O 73: 1.04 -3.35 -0.71; O 102: -3.34 -0.69 1.36; O 125: -3.26 1.41 -1.00; Ga 13: 3.84 -0.46 0.71; O 72: 1.21 1.98 -3.21", "about_this_form": ["This form came from a search for H on metal, which usually isn't the lowest at this charge: in r²SCAN a hydroxyl beside a metal–metal bond is often lower."], "atoms": [{"line": "O 1s of atom 159", "is": "the most changed O within 4 Å", "neighbours_(and_how_many_O_each_metal_has)": "Ga at 1.85 Å (4 O), Ga at 1.94 Å (4 O), Ga at 2.05 Å (5 O); H at 2.25 Å", "from_the_defect_Å": 2.25, "in_the_perfect_film": "Ga at 1.86 Å (4 O), Ga at 1.86 Å (4 O), Zn at 2.09 Å (4 O)", "moved_from_there_Å": 1.51, "initial-state_shift_in_r²SCAN_eV": -0.31, "of_which_the_change_from_the_perfect_film_eV": -0.58, "shift_with_the_hole_eV": {"r²SCAN": -0.49, "LAK": -0.52, "HSE06": -0.49}}, {"line": "Zn 2p of atom 61", "is": "the nearest metal to an H on metal", "neighbours": "O at 1.92, 1.92 and 1.96 Å; H at 1.62 Å; nearest metal Ga at 2.85 Å", "from_the_defect_Å": 1.62, "in_the_perfect_film": "O at 1.90, 1.91, 1.96 and 2.09 Å; nearest metal Ga at 2.85 Å", "moved_from_there_Å": 0.28, "initial-state_shift_in_r²SCAN_eV": 0.52, "of_which_the_change_from_the_perfect_film_eV": 0.14, "shift_with_the_hole_eV": {"r²SCAN": 0.13, "LAK": 0.06, "HSE06": 0.14}}], "other_atoms_within_4_Å": {"columns": "the atom (and its neighbours), its distance from the defect in Å, its initial-state shift in r²SCAN, and the change in that from the perfect film, in eV", "rows": ["Ga 27 (4 O and 1 H, was 4 O) 1.76 0.24 -0.15", "O 166 (Ga3) 2.48 0.12 -0.43", "O 77 (Ga3) 2.68 -0.08 -0.35", "Ga 52 (4 O) 2.70 0.03 -0.04", "O 150 (Ga2Zn) 2.73 -0.03 -0.12", "O 96 (Ga3) 2.76 0.65 -0.19", "O 92 (Ga2Zn) 2.76 0.24 -0.02", "O 94 (Ga2Zn) 2.80 -0.04 -0.04", "O 119 (Ga2Zn) 2.80 0.23 0.08", "Ga 33 (4 O) 2.82 0.14 -0.09", "Ga 48 (4 O) 2.85 -0.02 -0.07", "Ga 51 (4 O) 3.21 0.12 -0.01", "Ga 56 (5 O, was 4 O) 3.45 -0.24 -0.31", "O 73 (Ga2Zn) 3.58 0.11 -0.47", "O 102 (Ga3) 3.67 0.95 -0.14", "O 125 (Ga3) 3.69 -0.11 -0.12", "Ga 13 (4 O) 3.93 0.40 0.04", "O 72 (Ga2Zn) 3.96 -0.05 0.01"]}, "initial-state_shifts_in_r²SCAN_of_the_cell's_102_O": {"mean_change_from_the_perfect_film_of_the_12_within_4_Å_eV": -0.2, "greatest_eV": {"here": 1.21, "at_the_same_sites_in_the_perfect_film": 1.24}, "number_over_+0.8_eV": {"here": 4, "at_the_same_sites_in_the_perfect_film": 4}}, "rough_addition_to_the_shifts_beside_the_defect_if_it_were_alone,_with_no_background_or_free_carriers,_as_a_point_charge_in_the_film's_calculated_static_permittivity_eV": -0.24, "mean_seconds_for_one_hole_on_16_vCPUs,_with_the_last_two_starting_from_r²SCAN's_orbitals": {"the start in PBEsol": 242, "r²SCAN": 339, "LAK": 331, "HSE06": 2914}, "run_times": ["r²SCAN ground state, with core levels and field gradients, in VASP, 2 runs (174 to 175 atoms): 408 to 652 s each on 16 vCPUs (AMD EPYC).", "single points with a core hole in r²SCAN, then LAK, then HSE06, in VASP, 2 runs (175 atoms): 3,728 to 3,927 s each on 16 vCPUs (AMD EPYC).", "LAK ground state, with core levels and field gradients, in VASP (175 atoms): 688 s on 16 vCPUs (AMD EPYC).", "HSE06 ground state, with core levels and field gradients, in VASP (175 atoms): 3,523 s on 16 vCPUs (AMD EPYC)."]}